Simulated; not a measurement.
{"material": "amorphous Hf₅₁Sc₃₀Sr₁₉ oxide", "family": "amorphous high-κ oxides", "design": {"base": "Hf", "second": "Sc", "second_percent": 30, "third": "Sr", "third_percent": 19, "fourth": null, "fourth_percent": 0, "nitrogen": 0}, "nominal_atomic_percent": {"Hf": 19.17, "O": 62.41, "Sc": 11.28, "Sr": 7.14}, "method": "One cell of this glass, which learned potentials quenched from the melt and DFT then relaxed. One cell's values scatter about the glass's. Springs kept the hot anions from pairing. So fast a quench leaves more disorder than a real glass has, and the composition may really crystallise or unmix. VASP then calculated the cells in r²SCAN+rVV10 at one k-point, without spin. A cell counts as relaxed if no force is over 0.15 eV/Å. A learned potential proposes how the ions follow a strain or a field, and directions in which it slides are pinned. That can leave one cell's modulus a fifth too high. The moduli are Voigt's averages, an upper bound. Neighbours are counted within 1.32 times the cation's usual distance to its three nearest anions, and their means are over the cations. The mean bond length averages each kind of bond's median. The formation energy is from the elements' crystals and molecules, whose runs had their own cutoff and k-meshes, with no correction. The electrons' responses are plain r²SCAN's. The spectrum is of independent electrons on a finer mesh, with the empty bands raised by HSE06's shift. Tauc's line is fitted where α is 30,000 to 200,000 per cm, and no gap is given where it ends well below the cells' lowest transitions. The index is at 633 nm, from ε∞ in a finite field, with that spectrum's dispersion.", "check_against_measurements": {"summary": "Against measurements on dense films and bulk glasses of oxides and oxynitrides, this method's mean error, and its root-mean-square error in a change, were: density 1% low and 5% (45 cases); Young's modulus 18% low and 21% (29 cases); index 1% high and 3% (34 cases); dielectric constant κ 3% low and 37% (76 cases); Tauc gap 13% low and 23% (31 cases, and 1 with no value). Over amorphous materials of all sorts, they were 1% high and 2% for 50 bond lengths, and 1% high and 13% for 53 coordination numbers. No formation energy or thermal conductivity was compared.", "properties": {"density": {"bar": "met", "least_change_taken_as_resolved": "12%"}, "Young's modulus": {"bar": "missed, with an error in a change of 21% (23% among films), against a bar of 11% and 64% for predicting no change", "least_change_taken_as_resolved": "26%"}, "refractive index": {"bar": "missed, with an error in a change of 4.1% among films, against a bar of 3.5% and 19% for predicting no change", "least_change_taken_as_resolved": "7%"}, "dielectric constant κ": {"bar": "missed, with an error in a change of 37% (45% among films), against a bar of 15% and 90% for predicting no change", "least_change_taken_as_resolved": "57%"}, "Tauc gap": {"bar": "missed, with an error in a change of 23%, against a bar of 9% and 39% for predicting no change", "least_change_taken_as_resolved": "26%"}, "mean bond length": {"bar": "missed, with an error in a change of 2.7% among films, against a bar of 2% and 22% for predicting no change", "least_change_taken_as_resolved": "4%"}, "mean coordination number": {"bar": "missed, with an error in a change of 13% (15% among films), against a bar of 10% and 69% for predicting no change", "least_change_taken_as_resolved": "17%"}}}, "atoms_in_the_cell": {"Hf": 19, "O": 60, "Sc": 10, "Sr": 7}, "density_g_per_cm3": 6.903, "youngs_modulus_gpa": 105.403, "mean_coordination": 6.139, "mean_bond_length_angstrom": 2.2, "formation_energy_ev_per_atom": -3.651, "static_dielectric_constant": 18.083, "refractive_index": 2.0, "tauc_gap_ev": 5.227, "bulk_modulus_gpa": 98.36, "shear_modulus_gpa": 39.883, "electronic_dielectric_constant": 3.885, "hse06_gap_between_levels_at_gamma_ev": 4.714, "failures": [], "structure_from_the_learned_potential": {"cubic_cell_side_angstrom": 10.911, "positions_angstrom": {"Hf": [[7.796, 9.423, 7.95], [8.772, 1.872, 2.255], [8.27, 1.883, 7.976], [5.418, 3.772, 8.426], [3.104, 3.521, 0.302], [6.361, 1.428, 10.759], [10.798, 5.612, 4.869], [10.111, 9.21, 2.565], [0.2, 9.035, 5.722], [5.34, 8.616, 10.688], [2.639, 6.875, 6.256], [8.062, 5.638, 2.804], [5.668, 5.49, 0.186], [5.127, 0.896, 6.597], [3.02, 3.292, 5.451], [1.501, 8.813, 0.353], [8.187, 7.873, 4.771], [1.047, 2.945, 2.674], [0.339, 1.445, 5.58]], "O": [[10.217, 4.269, 6.177], [4.239, 6.971, 5.06], [8.304, 3.791, 1.873], [8.323, 1.891, 0.106], [6.38, 1.87, 8.683], [7.232, 9.626, 4.165], [10.15, 5.473, 2.848], [9.528, 3.095, 8.948], [10.413, 10.509, 4.357], [6.485, 1.466, 1.941], [4.949, 9.454, 2.852], [8.579, 7.847, 8.893], [5.812, 5.441, 7.268], [2.632, 4.942, 6.611], [0.514, 6.904, 6.385], [6.962, 4.298, 9.76], [10.368, 8.126, 0.764], [2.691, 2.051, 1.706], [5.926, 9.22, 8.688], [8.698, 0.053, 8.831], [2.11, 8.707, 5.362], [6.748, 7.938, 6.353], [7.449, 3.42, 6.857], [9.969, 5.525, 10.432], [8.698, 5.918, 5.063], [7.71, 1.74, 4.112], [1.561, 2.459, 6.701], [8.823, 10.687, 2.132], [1.849, 1.857, 4.24], [4.718, 2.426, 10.525], [3.391, 9.095, 10.654], [7.084, 0.233, 6.68], [10.633, 2.145, 1.418], [0.66, 10.725, 6.693], [1.51, 4.555, 4.174], [10.193, 2.554, 3.905], [1.083, 10.078, 9.809], [4.027, 0.574, 8.127], [4.379, 4.345, 4.299], [6.999, 4.256, 4.041], [4.46, 10.131, 5.724], [1.634, 4.458, 1.417], [4.889, 7.074, 1.049], [1.864, 6.945, 0.907], [9.047, 9.139, 6.256], [5.992, 6.925, 9.656], [7.207, 8.856, 0.598], [5.509, 10.65, 0.251], [4.797, 4.282, 1.598], [4.453, 2.92, 6.91], [4.576, 1.752, 4.658], [1.854, 2.713, 9.947], [10.417, 7.893, 4.199], [6.559, 6.842, 3.886], [7.582, 5.949, 0.859], [1.136, 9.764, 2.054], [8.568, 7.759, 2.697], [4.185, 4.763, 9.762], [9.345, 1.584, 6.267], [3.426, 7.552, 7.864]], "Sc": [[8.557, 7.547, 10.861], [5.626, 2.877, 3.319], [6.68, 10.137, 2.132], [8.684, 3.976, 10.747], [5.329, 8.725, 4.643], [5.749, 5.484, 5.183], [0.226, 5.933, 1.08], [5.416, 7.378, 7.828], [8.564, 3.33, 5.194], [8.349, 0.13, 5.085]], "Sr": [[3.094, 10.854, 3.458], [3.188, 0.58, 10.356], [2.607, 9.808, 7.771], [0.903, 4.125, 8.241], [8.465, 5.548, 7.775], [3.416, 6.1, 2.686], [10.622, 1.072, 10.164]]}}, "structure_relaxed_by_dft": {"cubic_cell_side_angstrom": 10.92, "positions_angstrom": {"Hf": [[7.796, 9.424, 7.941], [8.782, 1.878, 2.252], [8.272, 1.87, 7.965], [5.403, 3.76, 8.46], [3.11, 3.538, 0.301], [6.365, 1.445, 10.765], [10.816, 5.634, 4.859], [10.117, 9.214, 2.572], [0.198, 9.031, 5.727], [5.342, 8.627, 10.692], [2.642, 6.887, 6.266], [8.056, 5.648, 2.816], [5.675, 5.502, 0.186], [5.138, 0.914, 6.628], [3.02, 3.287, 5.451], [1.492, 8.835, 0.36], [8.194, 7.87, 4.786], [1.047, 2.96, 2.664], [0.34, 1.437, 5.556]], "O": [[10.237, 4.271, 6.158], [4.264, 6.971, 5.098], [8.278, 3.792, 1.886], [8.328, 1.897, 0.105], [6.375, 1.86, 8.67], [7.258, 9.624, 4.161], [10.156, 5.456, 2.843], [9.519, 3.11, 8.939], [10.408, 10.504, 4.36], [6.494, 1.464, 1.935], [4.965, 9.466, 2.866], [8.574, 7.85, 8.892], [5.826, 5.435, 7.301], [2.634, 4.949, 6.598], [0.513, 6.924, 6.395], [6.957, 4.28, 9.783], [10.373, 8.135, 0.772], [2.695, 2.065, 1.704], [5.932, 9.22, 8.7], [8.693, 0.051, 8.837], [2.121, 8.695, 5.335], [6.76, 7.969, 6.364], [7.459, 3.413, 6.85], [9.957, 5.545, 10.453], [8.719, 5.912, 5.049], [7.718, 1.743, 4.112], [1.55, 2.465, 6.686], [8.835, 10.703, 2.131], [1.854, 1.865, 4.23], [4.718, 2.442, 10.493], [3.392, 9.117, 10.69], [7.104, 0.234, 6.683], [10.626, 2.212, 1.383], [0.704, 10.728, 6.662], [1.51, 4.559, 4.162], [10.2, 2.526, 3.886], [1.077, 10.095, 9.811], [4.012, 0.597, 8.141], [4.375, 4.342, 4.292], [6.994, 4.259, 4.057], [4.487, 10.145, 5.746], [1.641, 4.477, 1.412], [4.891, 7.081, 1.051], [1.866, 6.972, 0.934], [9.068, 9.133, 6.266], [6.002, 6.926, 9.671], [7.205, 8.846, 0.62], [5.527, 10.666, 0.238], [4.817, 4.27, 1.597], [4.452, 2.933, 6.919], [4.576, 1.756, 4.676], [1.857, 2.722, 9.953], [10.442, 7.886, 4.188], [6.564, 6.838, 3.919], [7.587, 5.95, 0.862], [1.124, 9.798, 2.057], [8.578, 7.744, 2.705], [4.176, 4.783, 9.782], [9.363, 1.581, 6.267], [3.436, 7.552, 7.882]], "Sc": [[8.556, 7.547, 10.868], [5.626, 2.878, 3.316], [6.69, 10.156, 2.127], [8.69, 3.971, 10.775], [5.347, 8.731, 4.664], [5.748, 5.46, 5.214], [0.227, 5.948, 1.086], [5.428, 7.375, 7.837], [8.572, 3.34, 5.195], [8.358, 0.132, 5.08]], "Sr": [[3.096, 10.844, 3.501], [3.186, 0.589, 10.389], [2.623, 9.812, 7.786], [0.907, 4.121, 8.234], [8.495, 5.519, 7.821], [3.438, 6.117, 2.703], [10.628, 1.085, 10.166]]}}, "run_times": ["melt and quench on the learned potential PET-MAD-S 1.6 (with VASP's single points, to correct its pressure), 6 runs (96 to 101 atoms): 6,600 to 7,264 s each on 4 vCPUs (AMD EPYC).", "r²SCAN+rVV10 relaxation in VASP, 6 runs (96 to 101 atoms): 498 to 2,868 s each on 16 vCPUs (AMD EPYC, Intel Xeon).", "r²SCAN response to a field in VASP, 4 runs (96 to 101 atoms): 1,071 to 2,615 s each on 16 vCPUs (AMD EPYC, Intel Xeon).", "r²SCAN+rVV10 force constants in VASP, 4 runs (96 to 101 atoms): 845 to 1,015 s each on 16 vCPUs (AMD EPYC, Intel Xeon).", "r²SCAN+rVV10 elastic constants in VASP, 6 runs (96 to 101 atoms): 1,321 to 2,465 s each on 16 vCPUs (AMD EPYC, Intel Xeon).", "HSE06 levels in VASP, 4 runs (96 to 101 atoms): 321 to 436 s each on 16 vCPUs (AMD EPYC, Intel Xeon).", "r²SCAN optical spectrum in VASP, 4 runs (96 to 101 atoms): 941 to 1,376 s each on 16 vCPUs (AMD EPYC)."]}